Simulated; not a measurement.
{"film": "amorphous Ga–Zn oxide (Ga:Zn = 1:2)", "defect": "an oxygen vacancy", "method": "Plane-wave PAW DFT in VASP 6.6.1, with the potentials In_d, Ga_d_GW, Zn, O and H, at 450 eV, in a periodic amorphous cell of about 72 metal atoms, made self-consistent at the one k-point (¼, ¼, ¼). Each run begins with a rough one in PBEsol, which in a charged cell gives a BRMIX warning, as it starts from neutral atoms. Every run is a single point at a structure that r²SCAN relaxed in our DFT code, in a cell that a learned potential had quenched. A defect's structure is a minimum from a search about one site. It needn't be the lowest there, nor its charge the stable one. The cell has one defect for about 100 O, and a uniform background cancels any charge. Its O are matched to the perfect film's by the least movement, which also names any vacant site, and a distance from the defect is from the nearest of that site and its H. r²SCAN and LAK are meta-GGAs, and HSE06 is a screened hybrid. A quadrupole coupling, as NMR sees it, is C_Q = eQV_zz/h, where V_zz is the largest principal value in size of the electric field gradient at the nucleus, with the atoms at rest and no spin. η is that tensor's asymmetry, from 0 to 1, and near 1 the sign of C_Q means little. Q is 2.85783 for ²H, −25.58 for ¹⁷O, 772 for ¹¹⁵In, 107 for ⁷¹Ga and 122 for ⁶⁷Zn, in mb (Pyykkö, Mol. Phys. 116, 1328, 2018), the last good to 8%. The cores are frozen, so their polarisation is left out. The atoms described are any H, any hydroxyl's O, the nearest metal to any H on metal and, where electrons are trapped, the nearby metal or pair of metals whose spheres gain most s electrons in r²SCAN. Beside an H, those must also match the metals that hold the electrons in our DFT code. If that leaves no O or no metal, the most changed one is added, which is that within 4 Å whose 1s level the defect moves most, up or down. In, Ga and Zn count as bonded to O within 2.65, 2.35 and 2.5 Å, and to H within 2.45, 2.2 and 2.25, and H to O within 1.3.", "film's_making": "The film is modelled by 7 cubic, periodic and stoichiometric cells of 156 atoms, with no surface and no hydrogen of their own. A learned potential cooled each from a melt, at 30 K/ps from 1,900 to 700 K, at no pressure. Most compositions were cooled more slowly, but those like this one then tend to crystallise. 1 more of this film's cells was dropped for beginning to crystallise. r²SCAN relaxed the cells to zero pressure, though a cube keeps a shear stress of about 1 GPa, and aged them: it put a vacancy (neutral, and +2) or a proton at each O, or a hydride beside each metal atom, relaxed, undid that and relaxed again, and kept any form that was over 0.04 eV lower with no O–O or metal–metal bond. A wider search can still find lower ones. A sputtered or ALD film isn't made so, and its structure may differ.", "known_errors": "Against PySCF's r²SCAN with all electrons in 11 small molecules, the gradients at In, Ga and Zn were on average 10 to 12% too small with the usual potentials, and 2 to 4% with semicore ones, which free the next s and p shells. With either they were about 4% too small at O, and 3% too large at H. In four cells of amorphous InGaZnO₄, semicore potentials raised In's by 10%, Ga's by 9% and Zn's by 4%. No value here is corrected for that. In five defects' cells with the usual potentials, a cutoff of 600 eV or four k-points moved an element's in r²SCAN by under 1% on average. No larger cell was tried, and no second code has repeated a film.", "lab_check": "Against seven measured couplings of Zn, Ga and O in crystalline oxides and hydroxides, r²SCAN's median miss was 20%, which misses our bar of 15%, LAK's 20% and HSE06's 18%. r²SCAN's were 20 to 26% too small at three Ga, 43% at the one Zn, and up to 17% too large at three O. With semicore potentials, which we tried afterwards, its median miss was 18%. We found none at In or H, or in a film.", "series": "Quadrupole couplings: oxygen vacancies in amorphous Ga–Zn oxide (Ga:Zn = 1:2)", "cell": {"name": "cell 6, site 73", "atoms_with_no_defect": "Ga24 Zn48 O84", "side_Å": 12.54, "film's_density_g/cm³": 5.14}, "charge": "0", "metals_about_the_vacant_site_in_the_perfect_film": "GaZn2", "atoms_within_4_Å_of_the_defect_or_described_below,_by_their_numbers_in_this_cell,_xyz_in_Å": "the vacant site: 0.00 0.00 0.00; Zn 46: 1.47 -0.44 0.28; Zn 50: -0.32 0.88 -1.28; Ga 17: -1.12 -0.56 1.03; O 105: -2.63 -1.00 0.06; O 138: -1.70 0.84 2.14; O 99: 1.08 2.05 -1.83; O 76: -1.44 2.52 -0.65; O 95: -1.28 0.09 -2.76; O 147: -1.00 -1.98 2.18; O 148: 2.83 1.08 1.05; O 121: 2.14 -1.64 1.91; Zn 44: -2.66 -0.86 -1.83; Zn 66: -1.62 2.64 1.29; O 77: 3.10 -1.28 -0.52; Zn 53: 0.00 1.39 3.19; Zn 47: 0.29 3.48 -0.64; O 143: 0.06 2.97 2.19; Zn 58: 0.73 -2.50 2.89; Zn 41: 2.91 -0.10 2.70", "nuclei": [{"nucleus": "¹⁷O of atom 121", "is": "the most changed O within 4 Å", "neighbours_(and_how_many_O_each_metal_has)": "Zn at 1.89 Å (4 O), Zn at 1.92 Å (4 O), Zn at 2.00 Å (4 O), Zn at 2.13 Å (3 O)", "from_the_defect_Å": 3.31, "in_the_perfect_film": "Zn at 1.86 Å (4 O), Zn at 1.88 Å (4 O), Zn at 1.91 Å (4 O)", "moved_from_there_Å": 0.68, "in_the_perfect_film_in_r²SCAN": {"C_Q_MHz": 4.05, "η": 0.16}, "C_Q_MHz": {"r²SCAN": -1.29, "LAK": -1.23, "HSE06": -1.34}, "η": {"r²SCAN": 0.93, "LAK": 0.84, "HSE06": 0.99}}, {"nucleus": "⁶⁷Zn of atom 46", "is": "a metal with a share of the trapped electrons", "neighbours": "O at 2.00, 2.13 and 2.19 Å; nearest metal Ga at 2.70 Å", "from_the_defect_Å": 1.56, "in_the_perfect_film": "O at 1.92, 1.99, 2.01 and 2.11 Å; nearest metal Zn at 2.75 Å", "moved_from_there_Å": 1.01, "s_electrons_gained_in_r²SCAN": 0.07, "in_the_perfect_film_in_r²SCAN": {"C_Q_MHz": -19.3, "η": 0.89}, "C_Q_MHz": {"r²SCAN": -22.2, "LAK": -23.1, "HSE06": -24.0}, "η": {"r²SCAN": 0.17, "LAK": 0.17, "HSE06": 0.17}}, {"nucleus": "⁷¹Ga of atom 17", "is": "a metal with a share of the trapped electrons", "neighbours": "O at 1.83, 1.85 and 1.88 Å; nearest metal Zn at 2.70 Å", "from_the_defect_Å": 1.62, "in_the_perfect_film": "O at 1.80, 1.82, 1.83 and 1.88 Å; nearest metal Zn at 3.10 Å", "moved_from_there_Å": 0.21, "s_electrons_gained_in_r²SCAN": 0.05, "in_the_perfect_film_in_r²SCAN": {"C_Q_MHz": -11.8, "η": 0.97}, "C_Q_MHz": {"r²SCAN": 5.5, "LAK": 5.5, "HSE06": -5.7}, "η": {"r²SCAN": 0.95, "LAK": 0.94, "HSE06": 0.99}}], "other_atoms_within_4_Å": {"columns": "the atom (and its neighbours), its distance from the defect in Å, C_Q in MHz in the perfect film in r²SCAN, the same here in r²SCAN, LAK and HSE06, and η here in r²SCAN", "rows": ["Zn 50 (3 O, was 4 O) 1.58 11.0 -15.4 -15.5 -15.8 0.64", "O 105 (GaZn2) 2.82 4.45 4.55 4.10 4.77 0.81", "O 138 (GaZn3) 2.86 -2.03 -2.98 -2.82 -3.06 0.23", "O 99 (GaZn2) 2.95 3.95 4.39 -4.01 4.60 0.98", "O 76 (Zn4) 2.97 2.84 -2.26 -2.14 -2.34 0.85", "O 95 (GaZn2) 3.04 4.71 5.12 4.70 5.33 0.90", "O 147 (GaZn2) 3.11 4.06 -3.78 -3.50 -3.95 0.91", "O 148 (GaZn3) 3.21 -2.33 -2.81 -2.62 -2.98 0.70", "Zn 44 (4 O) 3.34 19.8 15.3 15.5 15.9 0.68", "Zn 66 (4 O) 3.36 -16.5 12.5 12.8 12.7 0.59", "O 77 (Zn4) 3.39 -1.52 1.59 1.53 1.66 0.55", "Zn 53 (4 O) 3.48 34.9 36.5 37.2 36.9 0.72", "Zn 47 (4 O) 3.55 41.7 -23.4 -23.7 -24.6 0.09", "O 143 (Zn3, was Zn4) 3.69 3.73 3.00 2.89 3.09 0.08", "Zn 58 (4 O) 3.89 26.8 24.1 24.5 24.5 0.21", "Zn 41 (4 O) 3.97 -23.7 -27.4 -27.6 -28.9 0.59"]}, "run_times": ["r²SCAN ground state, with core levels and field gradients, in VASP, 2 runs (155 to 156 atoms): 465 to 522 s each on 16 vCPUs (AMD EPYC, Intel Xeon).", "LAK ground state, with core levels and field gradients, in VASP (155 atoms): 524 s on 16 vCPUs (AMD EPYC).", "HSE06 ground state, with core levels and field gradients, in VASP (155 atoms): 2,483 s on 16 vCPUs (Intel Xeon)."]}